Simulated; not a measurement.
{"formula": "NiGaCr4S8", "space_group": "F-43m", "property": "lattice thermal conductivity", "of": {"temperature_K": 600}, "method": {"name": "the phonons' Boltzmann equation with three-phonon, four-phonon and isotope scattering but none by spins, and wave-like tunnelling between branches, on forces from r²SCAN", "program": "The DFT code, phono3py 4.13 and FourPhonon 1.3, with our own scripts for the force constants", "known_error": "In our test of r²SCAN near 300 K on 44 crystals that are bonded in three dimensions, it lay typically 13% above single crystals' measured values and 50% above polycrystals', and one in ten was off by a factor of 2. None of those was a metal or a magnet, or held hydrogen."}, "notes": ["The crystal is taken as perfectly ordered, and any mixing of its elements on one kind of site, as in a solid solution, would usually lower the conductivity, and greatly if their masses differ widely.", "The conductivity is a mean over directions, for the perfect lattice as it is at 0 K, whether or not that survives to this temperature.", "The force constants were fitted to the forces in 28 randomly displaced supercells, with Born charges found by perturbation theory with PBEsol+U, on the crystal as relaxed in that, with a U of 2.8 eV on Cr and 6.2 eV on Ni.", "The strongest bonds set the cubic forces' share, which says little of a loosely held atom.", "The carriers' medians are weighted by the heat that each mode carries, and that of the free path needn't be the product of the other two. These medians follow whichever modes still carry the heat, so more scattering can raise them.", "Branches are counted from the lowest at each wavevector.", "The phonons' mesh has 729 wavevectors, and a listed mode's share of the heat is that of all its equivalent wavevectors together. The modes nearest Γ also stand for the longer waves that the mesh misses, so their shares, and those of the lowest frequencies, depend on the mesh.", "Tunnelling between branches is in the conductivity, and is left out of the shares of the heat and of the medians.", "An element's sites are numbered in the order in which the structure lists them.", "The heat capacity and the diffusivity too are the vibrations' alone.", "Wavevectors q are in the reciprocal axes of the conventional cell.", "The remaining notes are on the crystal's structure and ground state.", "r²SCAN's large moments can open a gap in a chalcogenide or pnictide of Fe, Co or Ni that is really a metal, as FeSe is, though a real gap may also be over twice as wide.", "r²SCAN can choose the wrong magnetic order, or give one to a crystal that really has none."], "caution": "The crystal's structure or ground state is in some doubt; see the notes after the results.", "values": {"conductivity_W_per_m_K": 6.9, "isotopically_pure_conductivity_W_per_m_K": 6.9, "conductivity_in_100_nm_grains_W_per_m_K": 4.3, "frequency_below_which_heat_is_carried_in_100_nm_grains_cm-1": {"50%": 82, "90%": 173}, "percent_of_heat_by_the_lowest_three_branches_in_100_nm_grains": 73, "lattice_thermal_diffusivity_mm2_per_s": 3.0, "isochoric_heat_capacity_MJ_per_m3_K": 2.32, "heat_carriers": {"median_free_path_nm": 51, "median_speed_km_per_s": 3.3, "median_lifetime_ps": 12, "percent_of_heat_capacity_that_carries_half_the_heat": 0.79}, "frequency_below_which_heat_is_carried_cm-1": {"50%": 64, "90%": 158}, "percent_of_heat_by_frequency_cm-1": {"0 to 40": 19, "40 to 60": 27, "60 to 80": 20, "80 to 100": 12, "100 to 120": 7, "120 to 140": 3, "140 to 160": 4, "160 to 180": 3, "180 to 200": 2, "over 200": 4}, "percent_of_heat_by_branch": {"1": 26, "2": 30, "3": 27, "4": 2, "5": 2, "6": 0, "7 to 42": 13}, "modes_that_carry_the_most_heat": [{"branch": 3, "at": "q = (1/9, 1/9, 1/9)", "equivalent_wavevectors": 8, "frequency_cm-1": 41, "speed_km_per_s": 6.2, "lifetime_ps": 42, "percent_of_heat": 8.2}, {"branch": 2, "at": "q = (1/9, 1/9, 1/9)", "equivalent_wavevectors": 8, "frequency_cm-1": 21, "speed_km_per_s": 3.3, "lifetime_ps": 74, "percent_of_heat": 4.0}, {"branch": 1, "at": "q = (1/9, 1/9, 1/9)", "equivalent_wavevectors": 8, "frequency_cm-1": 21, "speed_km_per_s": 3.3, "lifetime_ps": 74, "percent_of_heat": 4.0}, {"branch": 3, "at": "q = (1/3, 1/9, 1/9)", "equivalent_wavevectors": 24, "frequency_cm-1": 75, "speed_km_per_s": 5.6, "lifetime_ps": 10, "percent_of_heat": 3.5}, {"branch": 1, "at": "q = (1/3, 1/9, 1/9)", "equivalent_wavevectors": 24, "frequency_cm-1": 41, "speed_km_per_s": 3.2, "lifetime_ps": 31, "percent_of_heat": 3.5}, {"branch": 3, "at": "q = (2/9, 0, 0)", "equivalent_wavevectors": 6, "frequency_cm-1": 46, "speed_km_per_s": 5.9, "lifetime_ps": 27, "percent_of_heat": 3.5}, {"branch": 1, "at": "q = (2/9, 0, 0)", "equivalent_wavevectors": 6, "frequency_cm-1": 25, "speed_km_per_s": 3.4, "lifetime_ps": 83, "percent_of_heat": 3.4}, {"branch": 2, "at": "q = (2/9, 0, 0)", "equivalent_wavevectors": 6, "frequency_cm-1": 25, "speed_km_per_s": 3.4, "lifetime_ps": 83, "percent_of_heat": 3.4}], "heat_capacity_weighted_anharmonic_linewidth_percent_of_frequency": 1.5, "cubic_forces_at_classical_thermal_displacements_percent_of_harmonic": 24, "four_phonon_percent_of_heat_carrying_phonons_scattering": 13, "tunnelling_percent_of_conductivity": 4}, "structure": {"cell": {"a": 9.891}, "sites": [["Ni", "4a", 0, 0, 0], ["Ga", "4c", 0.25, 0.25, 0.25], ["Cr", "16e", 0.6306, 0.6306, 0.6306], ["S", "16e", 0.384, 0.384, 0.384], ["S", "16e", 0.87, 0.87, 0.87]], "relaxed_in": "r²SCAN", "starting_structure": "a guess, made by putting other elements into another crystal's structure, and relaxing or resizing it with learned potentials"}, "ground_state": {"method": "r²SCAN", "program": "dft", "energy_above_hull_meV_per_atom": 0, "magnetic_order": "antiferromagnetic"}, "notes_on_the_results": {"notes": ["The forces are those of the antiferromagnetic state that was calculated, at 0 K. Its spins then have less symmetry than the crystal, so the fit averages the force constants over their domains, and misses the harmonic forces by 7.7%. Heat that the spins carry is left out, and so is their scattering of phonons. That scattering would lower the lattice's part, above all where the spins are disordered. In our test at 300 K, MnF₂, MnO and MnTe, and NiO and Fe₂O₃ with a U, came out at 0.7 to 1.4 times their measured conductivities, but Cr₂O₃ at 3.4 times.", "The conductivity would be 15% higher without four-phonon scattering, and 1% lower in the relaxation-time approximation.", "Our own correction for the longest sound waves, which phono3py's mesh samples poorly, gives 13% of the conductivity.", "The grains' walls are taken to scatter every phonon. The conductivity in grains includes 0.28 W/(m K) of tunnelling, which was calculated again with the walls' scattering added to the modes' widths.", "Tunnelling isn't calculated again for the mean values without four-phonon scattering and with one isotope of each element, but is held at 0.28 W/(m K).", "By the fitted force constants, the lowest optical mode at Γ is 130 cm⁻¹, with 41% of its kinetic energy on Ga, 29% on Cr and 27% on S (15% on S1 and 12% on S2); and the lowest mode of the waves that double the cell, at L, is 78 cm⁻¹, moving the atoms mostly across the wavevector, with 44% of its kinetic energy on S (24% on S2 and 20% on S1) and 41% on Cr. A mode can be low because its atoms are heavy, so these shares needn't show which atom is held most loosely.", "A separate calculation of its harmonic spectrum, by frozen waves, found no imaginary mode at its own wavevectors.", "The remaining notes are on the crystal's structure and ground state.", "In its magnetic order, a distortion strains the crystal by up to 2.0% and shifts atoms by up to 0.08 Å, which is averaged out in the structure that is given."]}, "run_times": {"this_property": ["Drawing of randomly displaced supercells: 2 s on 4 vCPUs (AMD EPYC).", "r²SCAN single point, 32 runs (spin-polarised): from 47 s (84 atoms, 4 k-points) to 11 min (140 atoms, 12 k-points) on 16 vCPUs (AMD EPYC), summing to 91 min.", "PBEsol+U single point, 2 runs (28 atoms, 36 k-points, spin-polarised): 21 to 26 s each on 4 vCPUs (AMD EPYC).", "PBEsol+U single point, 2 runs (28 atoms, spin-polarised): 20 s (96 k-points) and 25 s (128 k-points) on 16 vCPUs (AMD EPYC).", "PBEsol+U search for the lowest filling of the orbitals (28 atoms, 8 k-points, spin-polarised, light settings): 86 s on 4 vCPUs (AMD EPYC).", "PBEsol+U relaxation (28 atoms, 36 k-points, spin-polarised, 6 steps): 21 s on 16 vCPUs (AMD EPYC).", "PBEsol+U single point with band energies, 2 runs (28 atoms, 96 k-points, spin-polarised): 22 s (bands at 6 k-points) and 32 s (bands at 40 k-points) on 16 vCPUs (AMD EPYC).", "PBEsol+U DFPT permittivity and Born charges with their ground state (28 atoms, 64 k-points, 240-point k-mesh for the field's response in a reduced basis, spin-polarised): 11 min on 32 vCPUs (Intel Xeon).", "phono3py and FourPhonon, phonon Boltzmann transport with three-phonon scattering and randomly sampled four-phonon processes, after a fit of force constants to given forces (14 atoms, 729 three-phonon q-points): 2.2 min on 16 vCPUs (AMD EPYC).", "Together these used 31 vCPU-hours."]}}